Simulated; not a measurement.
{"formula": "SrHg2O2Cl2", "space_group": "P2_1/c", "property": "self-trapping of a carrier as a small polaron", "of": {"carrier": "electron"}, "method": {"name": "r²SCAN supercell at one k-point, searched from several distortions in PBEsol, with the carrier's self-interaction avoided by taking its energy from an orbital of the distorted, neutral cell and its forces from a run with a twentieth of it, and corrected for the cell's size", "program": "VASP 6.6.1, with our DFT code for the permittivities, and pydefect 0.10.1 for the correction", "known_error": "In 34 cases in oxides and halides, of which only three were free holes, it agreed with measurement on whether a carrier traps itself."}, "notes": ["A starting distortion around a single atom was calculated for Hg, and for no other element.", "Only a few of the crystal's bonds and sites were distorted, so a trap elsewhere isn't ruled out.", "The values leave out spin–orbit coupling.", "The remaining notes are on the crystal's structure and ground state.", "The gap in r²SCAN is typically 20 to 30% too narrow, by our tests."], "values": {"trapping_energy_eV": 0.0}, "structure": {"cell": {"a": 8.297, "b": 7.103, "c": 11.597, "beta": 122.32}, "sites": [["Sr", "4e", 0.1523, 0.1236, 0.3752], ["Hg", "4e", 0.233, 0.5629, 0.6051], ["Hg", "4e", 0.397, 0.6696, 0.3658], ["O", "4e", 0.1522, 0.6827, 0.7288], ["O", "4e", 0.3266, 0.0767, 0.9972], ["Cl", "4e", 0.0924, 0.1777, 0.6273], ["Cl", "4e", 0.4572, 0.6024, 0.1137]], "relaxed_in": "r²SCAN", "starting_structure": "a calculated one from the Materials Project"}, "ground_state": {"method": "r²SCAN", "program": "our DFT code", "energy_above_hull_meV_per_atom": 0, "magnetic_order": "none"}, "notes_on_the_results": {"notes": ["The supercell has 56 atoms, and its images lie 10.9 Å apart. In that cell, at one mean-value k-point, away from Γ, VASP relaxed three starting distortions with PBEsol, in which none bound the electron, and then the likeliest of them with r²SCAN. In r²SCAN, at that k-point, the undistorted cell's lowest empty orbital is 49% on Hg, 40% on O and 9% on Cl, counting only what lies within spheres about the atoms, which would miss much of it if it is s-like.", "No self-trapped electron was found. Held on and around one Hg (one with 2 O neighbours), it costs 0.25 eV more than a free electron at the conduction-band bottom, and is on the verge of spreading out. So the trapping energy is given as 0. A large polaron, wider than the cell, isn't ruled out."]}, "run_times": {"this_property": ["Our DFT code, r²SCAN single point (28 atoms, 18 k-points): 21 s on 4 vCPUs (Intel Xeon).", "Our DFT code, r²SCAN DFPT Γ-point phonons, permittivity and Born charges with their ground state (28 atoms, 36 k-points, further k-points of its own for the field's response): 4.4 min on 16 vCPUs (Intel Xeon).", "pydefect, finite-size charge corrections: 3 s on 4 vCPUs (AMD EPYC)."]}}